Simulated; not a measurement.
{"formula": "Cr2(PO4)(P2O7)", "space_group": "C2/c", "property": "vacancy", "of": {"defect": "O vacancy", "site": ["O", "8f", 0.0949, 0.1474, 0.2122], "charge": 0}, "method": {"name": "r²SCAN+U (U = 1 eV on Cr) supercell, relaxed in a fixed cell", "program": "dft", "known_error": ""}, "notes": ["It is in a ferromagnetic supercell of 96 atoms that repeats every 9.3 Å.", "The crystal is a metal, so the vacancy's electrons weren't started on chosen atoms, where a U might hold them.", "With a U, the energy of elemental O has a shift that is fitted to measured formation enthalpies.", "This functional tends to spread electrons and holes that may really be localised, with a distortion and a deep level, and no starting structure was made to localise a single one.", "Only the neutral defect was calculated, though in a crystal with a gap a charged one may cost less.", "An element's sites are numbered in the order in which the structure lists them.", "The remaining notes are on the crystal's structure and ground state.", "In our tests on oxides, the gap in r²SCAN with a U missed measured ones by 0.5 eV on average, and was about as often too wide as too narrow.", "r²SCAN+U can choose the wrong magnetic order, or give one to a crystal that really has none."], "caution": "Some of these results are doubtful; see the notes after them.", "values": {"formation_energy_with_its_atom_put_in_its_element_eV": 2.11, "the_same_with_no_atom_moved_eV": 4.12, "element_as": "O₂'s fitted energy", "change_of_net_moment_muB": 2.0}, "structure": {"cell": {"a": 11.436, "b": 8.37, "c": 8.713, "beta": 113.72}, "sites": [["Cr", "8f", 0.1259, 0.2392, 0.0391], ["P", "4e", 0, 0.0426, 0.25], ["P", "8f", 0.1097, 0.4364, 0.7099], ["O", "4e", 0, 0.4796, 0.25], ["O", "8f", 0.0446, 0.3232, 0.5652], ["O", "8f", 0.0769, 0.056, 0.9047], ["O", "8f", 0.0949, 0.1474, 0.2122], ["O", "8f", 0.1856, 0.4329, 0.1754], ["O", "8f", 0.1901, 0.3417, 0.8718]], "relaxed_in": "r²SCAN+U (U = 1 eV on Cr)", "starting_structure": "a calculated one from the Materials Project"}, "ground_state": {"method": "r²SCAN+U", "program": "dft", "energy_above_hull_meV_per_atom": 12, "magnetic_order": "ferromagnetic", "kind_of_order_is_decided_in_this_method": false}, "notes_on_the_results": {"notes": ["Of the sites that DFT relaxed, the cheapest is O4.", "Relaxing moves the nearest atom, P, by 0.55 Å outwards. The distances that shorten by 0.4 Å or more, to under 3.6 Å, are 2 O–P from 3.48 to 2.98 Å and 1 O–P from 3.59 to 3.14 Å.", "The crystal's gap in r²SCAN+U is 0.08 eV, and the vacancy leaves 0.4 electrons in the conduction band or near it, and 0.4 holes in the valence band or near it. In so small a cell, the vacancy's energy can lie 0.5 eV from a lone one's.", "A learned potential (PET-OMat) gave DFT its first guesses, and found no other low minimum by pushing the atoms around this vacancy. From the undistorted crystal, DFT reached the same energy. Also relaxed: O3, 0.07 eV higher (its largest move is P's 0.63 Å and its highest filled level lies about 0.1 eV above the valence band); O6 from its first guess, 0.92 eV higher (its largest move is P's 0.94 Å, its shortest new contact is O–P at 1.68 Å and its highest filled level lies about 0.1 eV above the valence band); O6 from the undistorted crystal, 2.87 eV higher (its largest move is Cr's 0.17 Å and its highest filled level lies about 0.1 eV above the valence band). Further sites were relaxed only with that potential, which puts O2, O5 and O1 higher, though it can misrank them.", "The crystal lies above a mixture that has elemental O, so O's chemical potential in it may be above the element's, which would raise the energy by as much.", "The remaining notes are on the crystal's structure and ground state.", "The magnetic order is undecided, since the lowest states are too close to rank with confidence."]}, "run_times": {"this_property": ["The learned potential PET-OMat, relaxations of a supercell with a vacancy (95 atoms, 6 defect positions): 2.8 min on 16 vCPUs (Intel Xeon).", "r²SCAN+U relaxation in a fixed cell, 7 runs (18 k-points, spin-polarised): from 2.9 min (96 atoms, 6 steps) to 6.0 min (95 atoms, 11 steps) on 16 vCPUs (AMD EPYC), summing to 27 min.", "r²SCAN+U single point, 5 runs (spin-polarised): from 53 s (32 atoms, 54 k-points) to 2.4 min (95 atoms, 18 k-points) on 16 vCPUs, summing to 9.9 min.", "r²SCAN+U single point, 2 runs (95 atoms, 144 k-points, spin-polarised): 7.4 to 7.9 min each on 32 vCPUs (AMD EPYC).", "Together these used 19 vCPU-hours.", "Its runs, timed or not, include those on the perfect crystal, but not any shared ones behind its element's energy."]}}